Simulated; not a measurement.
{"formula": "Eu3AuO6", "space_group": "P-1", "property": "electronic permittivity and Born charges", "method": {"name": "HSE06 perturbation theory, with the ions held, on the structure from r²SCAN, in its magnetic order", "program": "dft", "known_error": "In our tests of HSE06 on 15 magnetic insulators, beside four in which it gave no value or didn't finish, the electronic permittivity was typically 6% from the measured one, and no crystal's mean error was much over 10%, except in two compounds of Eu, whose values were 20 and 51% too high."}, "notes": ["The indices and the reflectance, at normal incidence, hold well below the gap and above the vibrations, and the polarisability is by Clausius and Mossotti's relation. A single permittivity is a mean over directions, and the single index and the reflectance follow from the mean electronic permittivity. The principal indices are listed lowest first, and the birefringence is their spread.", "Tensors have x along a and y in the plane of a and b, and a Born tensor is that of the atom at its site's listed position, with a row for each direction of the field. An element's sites are numbered in the structure's order.", "The structure's stability wasn't tested in HSE06.", "The values leave out spin–orbit coupling.", "The remaining notes are on the crystal's structure and ground state.", "r²SCAN puts Eu's filled 4f levels too high, which narrows the gap of a compound of divalent Eu or closes it, and its volume can be 5% too small. It also binds trivalent Eu too weakly, by about 0.6 eV for each Eu atom beyond its usual error, in our test against measurement.", "Beside the open 4f shell of trivalent Ce, Eu or Yb, the gap in r²SCAN usually opens at the 4f levels, and was 4 to 8 times too narrow in our tests on five oxides.", "r²SCAN can choose the wrong magnetic order, or give one to a crystal that really has none."], "caution": "Some of these results are doubtful; see the notes after them.", "structure": {"cell": {"a": 3.732, "b": 5.598, "c": 7.016, "alpha": 91.1, "beta": 103.29, "gamma": 90.82}, "sites": [["Eu", "1a", 0, 0, 0], ["Eu", "2i", 0.3867, 0.4741, 0.7313], ["Au", "1b", 0, 0, 0.5], ["O", "2i", 0.1269, 0.7884, 0.2943], ["O", "2i", 0.16, 0.2976, 0.3833], ["O", "2i", 0.4859, 0.7456, 0.9801]], "relaxed_in": "r²SCAN", "starting_structure": "a measured one from the Crystallography Open Database"}, "values": {"electronic_permittivity": 4.57, "refractive_index": 2.14, "principal_refractive_indices": [1.986, 2.165, 2.254], "birefringence": 0.268, "reflectance_below_the_gap": 0.132, "electronic_polarisability_Å3_per_formula_unit": 18.5, "electronic_permittivity_tensor": [[4.2, 0.13, -0.34], [0.13, 5.06, 0.03], [-0.34, 0.03, 4.46]], "born_charges_e": [{"site": "Eu1", "mean": 3.93, "tensor": [[4.32, 0.2, -0.38], [0.02, 3.42, -0.32], [-0.04, -0.61, 4.06]]}, {"site": "Eu2", "mean": 4.07, "tensor": [[3.68, -0.02, 0.12], [0.07, 4.57, 0.06], [0.04, 0.24, 3.96]]}, {"site": "Au", "mean": 1.95, "tensor": [[1.08, 0.18, -1.03], [0.16, 3.0, 0.28], [-1.11, 0.35, 1.75]]}, {"site": "O1", "mean": -2.21, "tensor": [[-2.01, 0.23, 0.38], [0.37, -2.36, -0.45], [0.4, -0.35, -2.25]]}, {"site": "O2", "mean": -2.18, "tensor": [[-1.99, -0.45, 0.04], [-0.58, -2.73, 0.62], [0.12, 0.47, -1.83]]}, {"site": "O3", "mean": -2.62, "tensor": [[-2.38, 0.04, 0.16], [0.06, -2.69, -0.2], [0.02, -0.23, -2.78]]}]}, "ground_state": {"method": "r²SCAN", "program": "dft", "energy_above_hull_meV_per_atom": 0, "magnetic_order": "ferromagnetic"}, "notes_on_the_results": {"notes": ["Where the gap without exact exchange is narrow or closed, as it is here, HSE06's electronic permittivity can be far off.", "The remaining notes are on the crystal's structure and ground state.", "Its Eu has a moment of about 6 μB, which marks it as trivalent, or nearly so. The real trivalent ion has no moment in its ground state, since its orbital moment, which is left out here, cancels its spin. r²SCAN also puts its one empty majority-spin 4f level at or just above the Fermi level, which closes any real gap or makes it far too narrow."]}, "run_times": {"this_property": ["HSE06 single point (10 atoms, 60 k-points, spin-polarised): 46 s on 16 vCPUs (AMD EPYC).", "HSE06 DFPT permittivity and Born charges with their ground state (10 atoms, 60 k-points, further k-points of its own for the field's response, spin-polarised): 4.0 min on 32 vCPUs (AMD EPYC).", "Together these used 2.3 vCPU-hours."]}}